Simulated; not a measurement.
{"formula": "CeWO4Cl", "space_group": "P2_1/c", "property": "the gap and the moments in a hybrid functional", "method": {"name": "a hybrid functional, starting from the crystal as relaxed in r²SCAN+U (U = 1 eV on Ce and 3 eV on W)", "program": "dft", "settings": {"hybrid": "B3LYP"}, "run_in": "B3LYP", "as_run": ["The DFT code calculated the crystal as relaxed in r²SCAN+U, with no atom moved and in its magnetic order, in B3LYP, which has 20% exact exchange at every range, with parameters fitted to molecules."], "in_general": "Bands and any moments are made self-consistent in the hybrid from the ground state's magnetic order, with atoms held and without spin–orbit coupling. The less a crystal screens, the more exact exchange it needs. In our tests against 125 nonmagnetic solids' measured gaps, HSE06 was mostly nearer where PBE0 gave under 5 eV, which averaged 0.5 too wide. PBE0 was nearer above. Beyond 6.5 eV both fell short. The DFT code gives the levels and the moments, and our own scripts find the band edges among them."}, "notes": ["The DFT code calculated the crystal as relaxed in r²SCAN+U, with no atom moved and in its magnetic order, in B3LYP, which has 20% exact exchange at every range, with parameters fitted to molecules."], "structure": {"cell": {"a": 19.69, "b": 5.961, "c": 7.734, "beta": 101.31}, "sites": [["Ce", "4e", 0.1049, 0.193, 0.1787], ["Ce", "4e", 0.3951, 0.6947, 0.574], ["W", "4e", 0.1776, 0.7486, 0.4875], ["W", "4e", 0.3225, 0.248, 0.8104], ["O", "4e", 0.1333, 0.0188, 0.4734], ["O", "4e", 0.1353, 0.0138, 0.91], ["O", "4e", 0.1701, 0.6854, 0.7148], ["O", "4e", 0.2321, 0.2482, 0.241], ["O", "4e", 0.2679, 0.7419, 0.0091], ["O", "4e", 0.3295, 0.1851, 0.0449], ["O", "4e", 0.3652, 0.5136, 0.2759], ["O", "4e", 0.3667, 0.5186, 0.8398], ["Cl", "4e", 0.0103, 0.734, 0.6311], ["Cl", "4e", 0.4896, 0.234, 0.1206]], "relaxed_in": "r²SCAN+U (U = 1 eV on Ce and 3 eV on W)", "starting_structure": "a measured one from the Crystallography Open Database"}, "values": {"band_gap_by_B3LYP_in_eV": 3.02}, "notes_on_the_results": {"notes": ["Band gap (B3LYP): 3.02 eV, direct, at the zone-boundary point k = (0.5, 0, 0). Both edges belong to the majority spin. The conduction bands are as low at Γ, to within 0.01 eV. r²SCAN+U's own gap is 1.39 eV, and direct. Here k is in the reciprocal axes of the conventional cell.", "Moments in B3LYP: Ce2 0.95 (0.95 before), Ce1 0.95 (0.95 before) μB, with a net moment of 0.50 μB per formula unit."]}, "run_times": {"this_calculation": ["B3LYP single point with band energies, with its SCF unconverged (56 atoms, 8 k-points, bands at 4 k-points, spin-polarised): 3.5 min on 32 vCPUs (AMD EPYC).", "B3LYP single point with band energies (56 atoms, 8 k-points, bands at 4 k-points, spin-polarised): 72 min on 32 vCPUs (Intel Xeon).", "Together these used 40 vCPU-hours."]}}